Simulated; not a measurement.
{"material": "amorphous SiO₂/largely crystalline HfO₂ with an oxide layer of 75% Ga and 25% Sc", "family": "dipole layers between amorphous silica and largely crystalline hafnia", "design": {"dopant": "Sc", "codopant": "Ga", "share": 75}, "added_cations_1e14_per_cm2": {"Ga": 5.44, "Sc": 1.81}, "method": "Learned potentials made this structure. NEP89 quenched the two films, and PET-MAD relaxed them, and then, with every mass set to 25 u, melted the middle of the stack at 5000 K, held it at 3200 K for 4.5 ps, cooled it to 1400 K in 9 ps and then to 100 K, and relaxed it. r²SCAN at 500 eV (PAW, Γ point, dipole correction) then relaxed it for up to 12 steps, towards 0.12 eV/Å. Atoms tagged 0 stayed where the potentials put them, and those tagged 2 moved as one body. The undoped stacks' and crystalline oxides' values were calculated beforehand in the DFT code, with the same PAW files. A threshold shift is the vacuum step of a blank, which is the same stack with a layer of HfO₂, less this stack's.", "check_against_measurements": "This method missed its check: for six elements, differences between mean shifts were 0.32 V off, where 0.25 was allowed and predicting no change gives 0.44. That supports a large change's direction, and not its size. The other quantities are unchecked. No measured shift was compared for Ga. Measured with Sc alone, in other stacks: −0.05 V for a whole film of its oxide, with fixed charge taken out (Adachi et al., ECS Transactions 11(4), 157, 2007).", "limits": "There is no silicon channel, gate metal or fixed charge, and the layer was put at the interface by hand. The potentials have no explicit long-range electrostatics. PET-MAD's energies favour large dipoles more than r²SCAN's do, so it probably exaggerates differences between layers. The slab's free faces can set its gap. The melt's height is fixed by an assumed volume for each oxide, which the added thickness mostly repeats.", "note": "This is one small glass. Its step scatters from glass to glass by 0.6 to 1.2 V, depending on the layer, so only the mean of many is a prediction. A state's shares are as the DFT code divides it among the atoms, and another division would give other shares.", "zero_of_the_shifts": "The blank only adds HfO₂ to HfO₂, which should shift nothing, yet its vacuum step lies 0.26 ± 0.05 V from that of the stack with no layer, for an unknown cause. So the zero of these shifts is unsure by about that much, and those from the blank were mostly more negative than the measured ones.", "threshold_shift_of_all_cells_V": {"mean": 0.043, "standard_error": 0.068, "cells": 127, "mean_from_the_stack_with_no_layer": 0.308}, "r2SCAN": {"vacuum_step_hafnia_less_silica_eV": -0.347, "slab_gap_eV": 3.937, "highest_filled_state_shares": {"Si": 0.0, "O": 0.95, "Hf": 0.04, "Sc": 0.0, "Ga": 0.01}, "lowest_empty_state_shares": {"Si": 0.03, "O": 0.57, "Hf": 0.24, "Sc": 0.04, "Ga": 0.12}, "threshold_shift_V": -1.181, "largest_force_left_eV_per_angstrom": 0.088, "dopants": {"Ga": {"effective_coordination_number": 4.28, "oxygen_bond_angstrom": 1.887, "share_of_its_oxygens_on_Si": 0.09, "share_of_its_oxygens_on_Hf": 0.95}, "Sc": {"effective_coordination_number": 4.54, "oxygen_bond_angstrom": 2.038, "share_of_its_oxygens_on_Si": 0.36, "share_of_its_oxygens_on_Hf": 0.82}}, "Si_O_Si_bridges": 44, "oxygens_on_one_Si": 8, "O_O_bonds": 0}, "structure_from_the_learned_potentials": {"cell_angstrom": [10.5, 10.5, 29.0], "elements": "Si O O O O O O O O O Si O Si O O Si Si Si O O O O Si O O O O O Si O O Si O O O Si Si O O O O O O O O Si O Si O O Si Si Si O Si Si Si Si O O Si O O Si O O O Si O O Si O O O Hf Hf Hf O O Hf Hf O O O O Hf O O O Hf O O Hf O O O Hf O O Hf Hf Hf O Hf O O O O Hf O Hf O O O Hf Hf O O O O Hf O Hf O Hf O O O O Hf O O O O O O O Hf O O O O Hf Hf O O Sc Ga Ga Ga O O Ga O Ga O Ga O O O O O O Sc", "tags": "10111111100010110000100100100100111111000100100010111111100011001100011121121111111122221112121212122121122122222111212221212212122211211121122211111111111111111111", "positions_angstrom": [[8.054, 5.067, 13.957], [1.604, 3.578, 8.801], [8.905, 1.609, 9.921], [0.282, 3.218, 10.943], [7.626, 5.487, 12.431], [8.089, 9.599, 9.885], [7.729, 10.402, 12.281], [5.269, 4.374, 10.518], [5.559, 9.718, 10.811], [5.848, 6.997, 9.164], [1.526, 3.075, 7.268], [8.261, 9.441, 5.537], [9.165, 10.498, 12.991], [1.726, 1.472, 7.203], [9.772, 6.93, 11.961], [0.35, 8.121, 11.86], [8.939, 3.014, 6.183], [4.393, 4.19, 7.21], [9.164, 0.213, 7.66], [5.529, 4.785, 6.152], [4.669, 1.585, 10.24], [5.599, 0.946, 6.366], [9.341, 0.075, 6.042], [9.967, 1.324, 12.371], [7.541, 5.536, 7.721], [2.897, 3.779, 6.604], [3.394, 5.9, 13.33], [0.413, 10.182, 5.78], [8.28, 0.438, 8.98], [10.198, 9.282, 12.796], [4.138, 5.215, 8.443], [7.196, 8.347, 6.169], [1.705, 5.381, 11.047], [7.246, 7.942, 11.781], [0.794, 0.735, 10.03], [10.26, 1.715, 10.785], [1.482, 9.804, 9.638], [8.246, 6.375, 14.88], [1.435, 9.415, 8.02], [3.192, 10.084, 6.132], [8.231, 4.339, 5.48], [8.955, 0.498, 14.495], [5.116, 2.912, 7.906], [6.744, 0.899, 8.695], [8.313, 6.5, 9.927], [7.1, 5.345, 6.162], [7.702, 2.66, 7.207], [7.386, 6.855, 8.665], [2.959, 9.945, 10.306], [7.171, 6.848, 5.481], [1.652, 3.889, 10.404], [4.839, 5.802, 9.779], [4.542, 2.984, 11.081], [9.35, 4.136, 13.87], [4.449, 0.007, 9.932], [8.236, 6.684, 11.533], [7.09, 9.42, 11.168], [1.708, 10.411, 6.764], [7.702, 8.119, 7.698], [9.097, 1.572, 5.391], [3.488, 5.602, 14.938], [6.155, 0.782, 14.518], [4.488, 10.1, 8.361], [6.295, 1.896, 7.504], [0.576, 8.673, 10.351], [5.038, 2.741, 12.586], [5.653, 8.899, 6.187], [4.717, 10.113, 6.752], [10.487, 3.394, 6.694], [2.933, 3.19, 11.07], [2.718, 6.351, 11.913], [3.917, 6.623, 10.838], [4.718, 5.969, 23.608], [8.882, 7.309, 17.637], [0.137, 9.213, 17.892], [6.157, 9.472, 22.082], [10.354, 2.594, 17.773], [1.806, 7.622, 12.338], [0.969, 5.723, 20.035], [7.376, 0.543, 15.99], [10.305, 5.96, 18.372], [8.706, 2.235, 16.266], [6.345, 2.694, 19.881], [6.311, 5.97, 19.934], [2.276, 5.971, 23.557], [0.907, 2.471, 22.077], [9.969, 9.471, 23.608], [5.042, 0.722, 21.791], [2.115, 5.333, 15.713], [2.511, 3.374, 16.368], [7.212, 8.963, 15.592], [10.291, 7.721, 21.794], [8.356, 0.553, 19.576], [5.043, 7.72, 21.795], [1.154, 7.494, 18.25], [10.292, 4.222, 21.792], [5.208, 2.483, 14.53], [2.276, 2.471, 23.55], [3.755, 9.069, 15.044], [8.823, 4.22, 23.186], [6.16, 2.471, 22.087], [7.767, 4.234, 19.52], [9.969, 5.97, 23.608], [7.582, 7.658, 19.357], [4.273, 1.215, 18.969], [5.042, 4.22, 21.794], [2.318, 0.719, 21.595], [1.924, 2.011, 17.763], [0.908, 5.972, 22.082], [2.277, 9.475, 23.555], [3.57, 4.218, 23.183], [7.528, 2.474, 23.564], [7.57, 4.216, 21.601], [6.506, 4.464, 17.877], [2.365, 4.343, 19.526], [5.318, 8.345, 15.967], [7.57, 0.726, 21.602], [1.349, 2.509, 20.013], [7.569, 7.721, 21.6], [4.718, 9.47, 23.606], [3.57, 0.719, 23.18], [8.985, 2.58, 19.448], [6.157, 5.97, 22.084], [4.997, 10.044, 17.008], [3.572, 7.719, 23.184], [7.527, 9.474, 23.555], [6.504, 9.452, 19.971], [2.32, 4.222, 21.596], [1.152, 9.52, 19.943], [8.822, 7.72, 23.184], [9.971, 2.469, 23.606], [10.291, 0.72, 21.79], [10.083, 0.668, 18.305], [1.999, 10.048, 17.432], [4.718, 2.468, 23.609], [4.082, 4.077, 15.096], [3.878, 3.915, 18.083], [2.305, 0.648, 19.308], [7.528, 5.972, 23.557], [9.035, 9.148, 19.407], [8.858, 5.99, 19.774], [2.32, 7.72, 21.6], [0.907, 9.471, 22.08], [8.823, 0.72, 23.185], [0.7, 2.764, 15.745], [6.922, 4.094, 14.736], [9.841, 2.404, 14.457], [5.302, 2.628, 18.317], [7.511, 3.712, 16.502], [8.689, 7.838, 15.836], [3.484, 1.671, 15.461], [9.05, 4.386, 17.615], [3.261, 10.442, 16.138], [1.094, 4.367, 17.922], [2.483, 7.861, 19.642], [6.07, 2.331, 16.585], [5.169, 10.042, 18.848], [10.035, 9.021, 16.032], [6.021, 7.64, 17.873], [4.552, 6.458, 15.863], [7.229, 0.465, 18.02], [3.42, 6.206, 19.337], [3.615, 9.318, 19.516], [5.048, 5.891, 18.241]]}, "structure_after_r2SCAN": {"cell_angstrom": [10.5, 10.5, 29.0], "elements": "Si O O O O O O O O O Si O Si O O Si Si Si O O O O Si O O O O O Si O O Si O O O Si Si O O O O O O O O Si O Si O O Si Si Si O Si Si Si Si O O Si O O Si O O O Si O O Si O O O Hf Hf Hf O O Hf Hf O O O O Hf O O O Hf O O Hf O O O Hf O O Hf Hf Hf O Hf O O O O Hf O Hf O O O Hf Hf O O O O Hf O Hf O Hf O O O O Hf O O O O O O O Hf O O O O Hf Hf O O Sc Ga Ga Ga O O Ga O Ga O Ga O O O O O O Sc", "tags": "10111111100010110000100100100100111111000100100010111111100011001100011121121111111122221112121212122121122122222111212221212212122211211121122211111111111111111111", "positions_angstrom": [[8.132, 4.974, 13.834], [1.604, 3.578, 8.801], [8.927, 1.608, 9.905], [0.337, 3.164, 10.952], [7.665, 5.389, 12.316], [8.097, 9.586, 9.866], [7.78, 10.344, 12.264], [5.317, 4.363, 10.467], [5.579, 9.696, 10.814], [5.848, 6.997, 9.164], [1.526, 3.075, 7.268], [8.261, 9.441, 5.537], [9.22, 10.425, 12.956], [1.726, 1.472, 7.203], [9.803, 6.867, 11.937], [0.391, 8.047, 11.833], [8.939, 3.014, 6.183], [4.393, 4.19, 7.21], [9.164, 0.213, 7.66], [5.529, 4.785, 6.152], [4.666, 1.56, 10.204], [5.599, 0.946, 6.366], [9.341, 0.075, 6.042], [10.003, 1.257, 12.333], [7.541, 5.536, 7.721], [2.897, 3.779, 6.604], [3.468, 5.821, 13.25], [0.413, 10.182, 5.78], [8.28, 0.438, 8.98], [10.248, 9.22, 12.744], [4.138, 5.215, 8.443], [7.196, 8.347, 6.169], [1.716, 5.368, 11.016], [7.271, 7.892, 11.758], [0.806, 0.683, 10.015], [10.287, 1.677, 10.764], [1.503, 9.757, 9.637], [8.243, 6.301, 14.737], [1.435, 9.415, 8.02], [3.192, 10.084, 6.132], [8.231, 4.339, 5.48], [9.056, 0.411, 14.46], [5.116, 2.912, 7.906], [6.744, 0.899, 8.695], [8.353, 6.508, 9.888], [7.1, 5.345, 6.162], [7.702, 2.66, 7.207], [7.386, 6.855, 8.665], [2.977, 9.901, 10.306], [7.171, 6.848, 5.481], [1.681, 3.87, 10.4], [4.855, 5.792, 9.767], [4.591, 2.972, 11.031], [9.466, 4.101, 13.751], [4.46, -0.021, 9.937], [8.27, 6.638, 11.497], [7.112, 9.381, 11.16], [1.708, 10.411, 6.764], [7.702, 8.119, 7.698], [9.097, 1.572, 5.391], [3.562, 5.524, 14.854], [6.286, 0.736, 14.361], [4.488, 10.1, 8.361], [6.295, 1.896, 7.504], [0.626, 8.59, 10.324], [5.136, 2.715, 12.502], [5.653, 8.899, 6.187], [4.717, 10.113, 6.752], [10.487, 3.394, 6.694], [2.986, 3.202, 11.044], [2.746, 6.317, 11.886], [3.925, 6.614, 10.803], [4.841, 5.86, 23.441], [8.983, 7.182, 17.468], [0.279, 9.108, 17.709], [6.28, 9.363, 21.914], [10.484, 2.478, 17.66], [1.837, 7.572, 12.351], [1.081, 5.612, 19.87], [7.446, 0.463, 15.879], [10.427, 5.851, 18.205], [8.788, 2.149, 16.156], [6.447, 2.62, 19.723], [6.428, 5.871, 19.768], [2.399, 5.862, 23.39], [1.029, 2.362, 21.909], [10.092, 9.362, 23.441], [5.165, 0.613, 21.623], [2.173, 5.236, 15.583], [2.607, 3.269, 16.235], [7.342, 8.887, 15.442], [10.414, 7.612, 21.626], [8.493, 0.436, 19.432], [5.166, 7.611, 21.628], [1.274, 7.384, 18.09], [10.415, 4.113, 21.625], [5.305, 2.407, 14.433], [2.399, 2.362, 23.382], [3.936, 8.993, 14.839], [8.945, 4.11, 23.018], [6.282, 2.362, 21.919], [7.892, 4.139, 19.367], [10.092, 5.861, 23.441], [7.709, 7.551, 19.199], [4.397, 1.099, 18.807], [5.165, 4.111, 21.627], [2.441, 0.61, 21.427], [2.05, 1.894, 17.604], [1.03, 5.863, 21.915], [2.399, 9.366, 23.388], [3.693, 4.109, 23.015], [7.65, 2.364, 23.397], [7.693, 4.107, 21.434], [6.626, 4.389, 17.723], [2.482, 4.248, 19.375], [5.46, 8.239, 15.797], [7.693, 0.617, 21.434], [1.449, 2.401, 19.836], [7.692, 7.612, 21.433], [4.84, 9.361, 23.438], [3.693, 0.61, 23.013], [9.092, 2.466, 19.301], [6.279, 5.86, 21.917], [5.13, 9.951, 16.826], [3.694, 7.61, 23.016], [7.65, 9.365, 23.388], [6.628, 9.336, 19.814], [2.443, 4.113, 21.429], [1.287, 9.412, 19.766], [8.944, 7.611, 23.017], [10.093, 2.36, 23.438], [10.414, 0.611, 21.623], [10.208, 0.552, 18.139], [2.131, 9.936, 17.246], [4.84, 2.359, 23.441], [4.187, 4.015, 15.001], [3.996, 3.813, 17.941], [2.441, 0.539, 19.145], [7.65, 5.863, 23.39], [9.166, 9.031, 19.227], [8.983, 5.884, 19.616], [2.442, 7.611, 21.432], [1.03, 9.362, 21.913], [8.945, 0.611, 23.018], [0.794, 2.658, 15.616], [7.034, 3.968, 14.604], [9.903, 2.349, 14.37], [5.406, 2.529, 18.181], [7.628, 3.63, 16.377], [8.802, 7.736, 15.683], [3.588, 1.578, 15.306], [9.176, 4.277, 17.469], [3.392, 10.334, 15.957], [1.223, 4.254, 17.774], [2.607, 7.765, 19.477], [6.168, 2.241, 16.46], [5.313, 9.93, 18.671], [10.188, 8.867, 15.854], [6.138, 7.564, 17.718], [4.613, 6.385, 15.78], [7.324, 0.374, 17.907], [3.527, 6.105, 19.18], [3.754, 9.205, 19.331], [5.166, 5.811, 18.092]]}, "run_times": ["melt and quench of 2 cells with the learned potential PET-MAD, 64 runs (164 atoms): 2,055 to 5,384 s each on 4 vCPUs (AMD EPYC, Intel Xeon).", "r²SCAN relaxation, 128 runs (164 atoms): 103 to 858 s each on 16 vCPUs (AMD EPYC, Intel Xeon).", "HSE06 single point, 4 runs (164 atoms): 388 to 704 s each on 16 vCPUs (AMD EPYC, Intel Xeon)."]}